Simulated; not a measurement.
{"formula": "Pd4AuSn", "space_group": "C2/m", "property": "Mössbauer parameters", "of": {"nucleus": "119Sn"}, "method": {"name": "r²SCAN", "program": "dft", "known_error": "In our tests its isomer shifts missed 27 measured ones by 0.12 mm/s on average, and its splittings were typically a quarter off, and too large for tin(II)."}, "notes": ["The parameters are for atoms at rest. Velocities are for the γ ray of 23.87 keV. The splitting has the sign of eQVzz, for the excited level's tabulated quadrupole moment Q of −132 mb (Stone, IAEA, INDC(NDS)-0833, 2021).", "The isomer shift is against CaSnO₃ or SnO₂, from the density at the nucleus by a straight line that is fitted to the measured shifts of 27 sites. How well it ranks similar crystals hasn't been tested.", "Spin–orbit coupling is left out, which can move the gradients at and beside Au and Sn. In our tests it moved some heavy elements' by next to nothing, and Bi's in Bi₂Se₃ by over half."], "values": {"sites": {"Sn": {"isomer_shift_mm_per_s": 1.51, "quadrupole_splitting_mm_per_s": -0.6, "Vzz_1e21_V_per_m2": 7.15, "asymmetry": 0.33, "Vzz_axis": "along c (towards a neighbouring Au)"}}}, "structure": {"cell": {"a": 8.88, "b": 3.937, "c": 5.812, "beta": 108.26}, "sites": [["Pd", "4i", 0.3338, 0, 0.1699], ["Pd", "4i", 0.3358, 0, 0.6655], ["Au", "2a", 0, 0, 0], ["Sn", "2c", 0, 0, 0.5]], "relaxed_in": "r²SCAN", "starting_structure": "a calculated one from the Alexandria database"}, "ground_state": {"method": "r²SCAN", "program": "dft", "energy_above_hull_meV_per_atom": 42, "magnetic_order": "none"}, "notes_on_the_results": {"notes": ["By Löwdin's projections, Sn's valence shell holds 1.36 s and 2.60 p electrons, of which the p orbital along the axis of Vzz holds 0.85 electrons, and the two across it 0.87 each on average. These counts move charge from anions to cations, so they compare only between sites with like neighbours, and to about 0.03 electron. In our tests an imbalance of under 0.2 electron followed the gradient poorly. In a few test crystals an s electron was worth about +3.6 mm/s of shift, and a p electron −0.4."]}, "run_times": {"this_property": ["r²SCAN single point with electric field gradients, 2 runs (6 atoms): 18 s (1,920 k-points) and 30 s (4,500 k-points) on 16 vCPUs (AMD EPYC).", "r²SCAN single point (6 atoms, 972 k-points): 37 s on 4 vCPUs (AMD EPYC).", "Together these used 15 vCPU-minutes."]}}